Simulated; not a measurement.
{"formula": "LiC12", "space_group": "P6/mmm", "property": "surface energy and work function", "of": {"face": "(0 0 0 1)", "termination": "6 C, with Li at 1.85 Å beneath it as cut"}, "method": {"name": "r²SCAN+rVV10 on a slab", "program": "dft", "known_error": "In our r²SCAN tests, work functions were 0.2 eV too low on average and up to 0.7 (37 faces of 16 crystals), and five elements' mean surface energies within 21% of measurement; compounds' are untested."}, "notes": ["The surface stress is rough: in our test on one face of a metal, it went from 0.8 to 1.9 N/m with the mesh and the thickness.", "Layers, chains or molecules can stay where the learned potential left them, with forces under the limit, so the outer atoms' moves are unsure.", "The cut breaks no bond between nearest neighbours.", "The slab is bare and stoichiometric. A learned potential (PET-OMat) chose its cut and starting positions, from which r²SCAN+rVV10 relaxed it. A reconstruction may have been missed, and no other thickness was tried."], "values": {"surface_energy_J_per_m2": 0.24, "cleavage_energy_meV_per_A2": 29.7, "work_function_eV": 3.28, "tensile_surface_stress_averaged_over_directions_N_per_m": -0.1, "outer_atoms_move_out_from_slab_middle_A": {"C": 0.01}}, "structure": {"cell": {"a": 4.278, "c": 6.946}, "sites": [["Li", "1a", 0, 0, 0], ["C", "12n", 0.3332, 0, 0.2666]], "relaxed_in": "r²SCAN+rVV10", "starting_structure": "a calculated one from the Materials Project", "slab": {"atoms": 26, "thickness_A": 13.9, "surface_cell": {"a": 4.28, "b": 4.28, "gamma": 120.0}}}, "ground_state": {"method": "r²SCAN+rVV10", "program": "dft", "energy_above_hull_meV_per_atom": 0, "magnetic_order": "none"}, "run_times": {"this_property": ["The learned potential PET-OMat, first guess at the structure, which DFT may not use (13 atoms): 9 s on 4 vCPUs (AMD EPYC).", "The learned potential PET-OMat, screening and relaxations of candidate slabs, 2 runs: 8.2 min (at most 200 atoms, 1 face) and 12 min (at most 112 atoms, 12 faces) on 16 vCPUs (AMD EPYC).", "r²SCAN+rVV10 relaxation in a fixed cell (26 atoms, 81 k-points, cell with vacuum, 6 steps): 10 s on 16 vCPUs (Intel Xeon).", "r²SCAN+rVV10 single point, 2 runs: 7 s (13 atoms, 1,690 k-points) and 9 s (26 atoms, 169 k-points, cell with vacuum) on 16 vCPUs (Intel Xeon).", "Together these used 5.4 vCPU-hours."]}}